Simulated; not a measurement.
{"formula": "Y2Co2Zn3", "space_group": "C2/m", "property": "orbital make-up of the electronic states", "method": {"name": "r²SCAN, with Löwdin's projections of the states", "program": "our DFT code", "known_error": "In our tests on 61 crystals, our DFT code and VASP agreed within 0.05 eV on a centre and 1 point on a share nine times in ten, but another choice of orbitals often changes a share by 10 to 60% of itself, and typically moves a centre by 0.1 eV, or by 0.3 for an early metal's d and 0.7 for a metal's p."}, "notes": ["Our DFT code projects the states on free atoms' orbitals, made orthogonal by Löwdin's method, and our own script averages over energy, so counts and shares are approximate.", "A shell's centre is the mean energy of the middle 80% of its filled states, over all its element's atoms, and its marks are the means around their 10% and 90% points. Its count includes its share of the bonds, so a formally empty shell has one too.", "In our tests against measurement (in arXiv:1505.05245 and arXiv:2007.11150), r²SCAN put the d states of Zn and Cd 1.6 to 3.2 eV too high.", "Energies are from the Fermi level, and states are counted down to −12 eV, or −17 for Y 4d and Zn 3d. A shell may have gaps between its marks, so its centre is a mean and needn't be a level. Weight in a distant band can pull a mark far out, and the centre too.", "Densities of states are of both spins, and are converged to about 5%, except beside narrow peaks and in dips. Those at the Fermi level are averaged over about 0.1 eV, so beside a steep edge they take in its tail.", "The rest of the states lies in shells that aren't named, such as most elements' outer s, or in no orbital, as between the atoms. Most metals' empty p shells aren't projected on, so their neighbours' counts and shares take in part of that weight.", "The d shell of Y is wide enough to take in part of the neighbours' states, so its weight in the filled states and at the Fermi level can be too high.", "The remaining notes are on the crystal's structure and ground state.", "r²SCAN puts the magnetic metals Cr, Fe and Co too low in energy beside many of their compounds, so one that has been made can seem unstable, most of all where that element is among its competing phases.", "r²SCAN can give a metal moments that are too large, or that the real one lacks, and can choose the wrong order."], "structure": {"cell": {"a": 9.697, "b": 4.326, "c": 6.117, "beta": 107.71}, "sites": [["Y", "4i", 0.3814, 0, 0.6531], ["Co", "4i", 0.0861, 0, 0.6724], ["Zn", "2a", 0, 0, 0], ["Zn", "4i", 0.286, 0, 0.1179]], "relaxed_in": "r²SCAN", "starting_structure": "a calculated one from the Alexandria database"}, "values": {"filled_shells": {"Y 4d": {"electrons_per_atom": 2.5, "centre_eV": -1.99, "lower_mark_eV": -5.1, "upper_mark_eV": -0.4}, "Co 3d": {"electrons_per_atom": 7.9, "centre_eV": -1.92, "lower_mark_eV": -3.3, "upper_mark_eV": -0.6}, "Zn 3d": {"electrons_per_atom": 10.0, "centre_eV": -7.33, "lower_mark_eV": -7.7, "upper_mark_eV": -6.9}}, "states_at_the_fermi_level_per_eV_per_atom": 0.48, "mean_states_per_eV_per_atom_in_ranges_from_the_fermi_level": {"−1.5 to 0 eV": 0.91, "−0.3 to 0 eV": 0.63, "0 to 0.3 eV": 0.49, "0 to 1.5 eV": 0.61}, "shares_at_the_fermi_level_percent": {"Co 3d": 35, "Y 4d": 33, "Zn 3d": 1, "the rest": 31}, "states_at_the_fermi_level_per_eV_per_atom_of_its_element": {"Y 4d": 0.56, "Co 3d": 0.59, "Zn 3d": 0.007}}, "ground_state": {"method": "r²SCAN", "program": "our DFT code", "energy_above_hull_meV_per_atom": 122, "magnetic_order": "antiferromagnetic"}, "notes_on_the_results": {"notes": ["Within 1.5 eV of the Fermi level the density of states, per eV and atom and averaged over about 0.1 eV, is highest (1.32) at −0.90 eV. It stays above half of that from −2.63 to −0.18 eV, which reaches beyond those 1.5 eV. Within 1.5 eV of the Fermi level it is lowest (0.44) at +0.10 eV."]}, "run_times": {"this_property": ["Our DFT code, r²SCAN single point with density of states (14 atoms, 9×9×9 k-mesh, 17×17×17 k-mesh for the density of states, spin-polarised): 7.4 min on 16 vCPUs (AMD EPYC)."]}}